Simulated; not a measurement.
{"formula": "Cs3NbF6", "space_group": "P-1", "property": "band gap", "method": {"name": "HSE06, without phonons or spin–orbit coupling", "program": "dft", "known_error": "In our one test on a magnet of a 4d or 5d metal HSE06's gap was about 2 eV wider than the measured one, and in 44 magnetic insulators of 3d metals it missed by 0.7 eV on average."}, "notes": ["Coordinates of k are in the reciprocal axes of the conventional cell.", "The remaining notes are on the crystal's structure and ground state.", "r²SCAN can choose the wrong magnetic order, or give one to a crystal that really has none."], "caution": "The crystal's structure or ground state is in some doubt; see the notes after the results.", "structure": {"cell": {"a": 6.54, "b": 6.889, "c": 6.923, "alpha": 62.27, "beta": 61.72, "gamma": 58.48}, "sites": [["Cs", "1a", 0, 0, 0], ["Cs", "2i", 0.2335, 0.2613, 0.2666], ["Nb", "1h", 0.5, 0.5, 0.5], ["F", "2i", 0.2359, 0.7953, 0.3479], ["F", "2i", 0.3223, 0.6125, 0.7898], ["F", "2i", 0.305, 0.2674, 0.6618]], "relaxed_in": "r²SCAN", "starting_structure": "a calculated one from the Open Quantum Materials Database"}, "values": {"band_gap_eV": 2.38, "gap_type": "direct", "valence_top_at": "zone-boundary point k = (0.5, 0.5, 0)", "conduction_bottom_at": "zone-boundary point k = (0.5, 0.5, 0)", "least_direct_gap_eV": 2.38}, "ground_state": {"method": "r²SCAN", "program": "dft", "energy_above_hull_meV_per_atom": 40, "band_gap_eV": 0.89, "magnetic_order": "ferromagnetic", "kind_of_order_is_decided_in_this_method": false}, "notes_on_the_results": {"notes": ["Both edges belong to the majority spin.", "The valence bands are as high at the zone-boundary point k = (0, 0.5, 0), to within 0.01 eV.", "The remaining notes are on the crystal's structure and ground state.", "The magnetic order is undecided, since the lowest states are too close to rank with confidence."]}, "run_times": {"this_property": ["HSE06 single point with band energies (10 atoms, 36 k-points, bands at 6 k-points, spin-polarised): 33 s on 16 vCPUs (Intel Xeon)."]}}